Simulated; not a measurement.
{"formula": "C5H12AlN", "space_group": "P2_1/c", "property": "spin–orbit splittings at the band edges", "method": {"name": "r²SCAN with spin–orbit coupling", "program": "dft", "known_error": "In our tests on 11 semiconductors with no atom heavier than tellurium, r²SCAN's split-off energies were typically 5% under the measured ones (in Carrier and Wei, arXiv:cond-mat/0403409), while its gaps are usually too narrow, and its spin splittings have had only one test against measurement (Sakano et al., arXiv:1205.3005)."}, "notes": ["The bands, and so the gap, were made self-consistent with spin–orbit coupling, with no atom moved.", "The crystal has an inversion, which with time reversal keeps every level twofold, so no band's spins are split.", "Coordinates of k are in the reciprocal axes of the conventional cell.", "The remaining notes are on the crystal's structure and ground state.", "In a crystal of molecules, the gap in r²SCAN+rVV10 was typically 35 to 45% narrower than by G₀W₀ in our tests."], "structure": {"cell": {"a": 8.655, "b": 5.939, "c": 12.66, "beta": 92.84}, "sites": [["N", "4e", 0.1024, 0.0231, 0.4206], ["H", "4e", 0.0611, 0.6979, 0.3586], ["H", "4e", 0.0935, 0.5936, 0.7624], ["H", "4e", 0.1576, 0.2065, 0.8201], ["H", "4e", 0.1714, 0.1441, 0.9571], ["H", "4e", 0.1537, 0.656, 0.5746], ["H", "4e", 0.2142, 0.0947, 0.6397], ["H", "4e", 0.3181, 0.6534, 0.2812], ["H", "4e", 0.338, 0.7093, 0.418], ["H", "4e", 0.3719, 0.0515, 0.2399], ["H", "4e", 0.4064, 0.1233, 0.4795], ["H", "4e", 0.4315, 0.1712, 0.8816], ["H", "4e", 0.4768, 0.0543, 0.6757], ["Al", "4e", 0.1182, 0.5803, 0.0668], ["C", "4e", 0.1319, 0.6551, 0.8414], ["C", "4e", 0.1954, 0.2274, 0.3983], ["C", "4e", 0.3022, 0.717, 0.841], ["C", "4e", 0.3677, 0.1755, 0.3993], ["C", "4e", 0.4004, -0.0102, 0.3202]], "relaxed_in": "r²SCAN+rVV10", "starting_structure": "a measured one from the Crystallography Open Database"}, "values": {"r²SCAN_gap_without_the_coupling_eV": 5.46, "r²SCAN_gap_with_the_coupling_eV": 5.46, "valence_top_at": "Γ", "conduction_bottom_at": "zone-boundary point k = (0.5, 0, 0)", "valence_spin_splitting_meV": 0, "valence_spin_splitting_coefficient_α_eV_Å": 0, "conduction_spin_splitting_meV": 0, "conduction_spin_splitting_coefficient_α_eV_Å": 0}, "ground_state": {"method": "r²SCAN+rVV10", "program": "dft", "energy_above_hull_meV_per_atom": 210, "magnetic_order": "none"}, "notes_on_the_results": {"notes": ["Without the coupling, neither edge is a threefold level that lies clear of the other bands, so no split-off energy is given.", "The remaining notes are on the crystal's structure and ground state.", "Its volume ends 6% smaller than in the measured structure from which it began. The calculation leaves out thermal and zero-point expansion."]}, "run_times": {"this_property": ["r²SCAN single point, 2 runs (76 atoms): 7 s (18 k-points) and 12 s (60 k-points) on 16 vCPUs (AMD EPYC).", "r²SCAN single point with band energies, 3 runs (76 atoms, 18 k-points): from 12 s (bands at 28 k-points) to 25 s (bands at 88 k-points) on 16 vCPUs (AMD EPYC), summing to 51 s.", "r²SCAN+SOC single point with band energies (76 atoms, 18 k-points, with a search for the band edges over many further k-points): 26 s on 16 vCPUs (AMD EPYC).", "Together these used 26 vCPU-minutes."]}}